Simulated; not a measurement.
{"title": "The residual resistivity of Cu (fcc) with C between the sites, 2.9 for each 100 of all its sites", "composition, at.%": {"Cu": 97.2, "C": 2.8}, "the perfect crystal": "Cu (fcc), Fm-3m (225)", "series": ["The residual resistivity of Cu (fcc) with C between the sites", "The residual resistivity of Cu (fcc) with defects, about 3 for each 100 of all the crystal's sites", "The residual resistivity of conductors with C between the sites, about 3 for each 100 of all the crystal's sites"], "method": "The Kubo–Greenwood formula, summed by our own script on the levels and velocities of plane-wave PAW DFT in VASP 6.6.1, in r²SCAN, PBEsol and LDA, all on structures that PBEsol relaxed at 520 eV on 2×2×2 k-points. Each method has one self-consistent run on each cell, on 8 other inequivalent k-points, at 400 eV, with a Gaussian smearing of 0.1 eV and the PBE PAW datasets C and Cu. The runs have no spin, and no moments were tried. A periodic cell conducts perfectly by itself, so each one's conductivity, as a mean over directions, was summed with an added scattering rate η of 0.1 to 0.5 eV (a Lorentzian's half width), and fitted to 1/(ρ + aη) + cη. The result is the cells' mean ρ, and the extrapolation is our own. The atoms are at rest, so it leaves out phonons, as well as grain boundaries, surfaces, spin–orbit coupling and localisation beyond the cell.", "structures found by": "Three supercells of different shapes each had 208 Cu sites. In each, 6 C atoms were put at random, but at least 2.45 Å apart, on images of one place. That place is the lowest that the learned potential PET-MAD found for a lone one, by relaxing it from 3 holes and points between neighbours. Each cell was shaken and relaxed on PET-MAD, and PBEsol then relaxed its atoms and its cell. The disorder is frozen in, and wasn't annealed. We didn't calculate whether the crystal would hold so much, or would hold it in this form, so a real film may instead have other defects, clusters or a second phase.", "our tests": "We compared about 680 of our results with about 3 defects for each 100 sites, in PBEsol, with the dilute limit by another method and program, which they needn't match exactly. In hosts with ample carriers, about 530 defects with no spin gave a median of 0.99 times that limit, with four fifths between 0.78 and 1.22 times, and all between 0.3 and 2.5. Another 70 weak scatterers, whose limit is under 5 µΩ·cm, gave 0.8 to 2.3 times, and 34 that were run with spin 0.2 to 1.9. In semimetals and other hosts with few carriers, 46 gave 0.1 to 3.3 times. That leaves out the cases that we call unresolved and ten whose guests lay in another place, and no larger amount was compared. The functionals share these errors, so their spread is no bound on them.", "lab check": "This method narrowly passed its lab check on crystals. r²SCAN (or PBEsol, for three with moments) was off by a factor of 1.32 on average, where our limit for passing is 1.35, against the measured residual resistivities of 21 crystals with 2 to 26% of vacancies or solutes. It gave 0.6 to 1.3 times the measured value, but 3.5 times for one nitride whose perfect crystal is unstable. It put in the right order all ten pairs that differ only in amount, and whose measured values differ by over 20%. None had interstitials or exchanged atoms, and none was of NiAl, TiN, Ru, Mo, Rh or Ir.", "results": {"r²SCAN": {"the residual resistivity, in µΩ·cm": 21.8, "the same from each cell alone, µΩ·cm": [22.7, 23.1, 19.5], "the same from η of 0.2 to 0.6 eV, µΩ·cm": 23.0, "the same for the perfect crystal, which should give zero, µΩ·cm": 0.0, "states at the Fermi level, per eV and atom": 0.3, "the perfect crystal's states there": 0.29}, "PBEsol": {"the residual resistivity, in µΩ·cm": 21.4, "the same from each cell alone, µΩ·cm": [22.2, 22.8, 19.1], "the same from η of 0.2 to 0.6 eV, µΩ·cm": 22.5, "the same for the perfect crystal, which should give zero, µΩ·cm": 0.0, "states at the Fermi level, per eV and atom": 0.31, "the perfect crystal's states there": 0.31}, "LDA": {"the residual resistivity, in µΩ·cm": 21.5, "the same from each cell alone, µΩ·cm": [22.3, 23.1, 19.2], "the same from η of 0.2 to 0.6 eV, µΩ·cm": 22.7, "the same for the perfect crystal, which should give zero, µΩ·cm": 0.0, "states at the Fermi level, per eV and atom": 0.31, "the perfect crystal's states there": 0.31}}, "the methods' range, as % of their mean": 2, "the resistivity over the number of defects for each 100 of all the sites, µΩ·cm": {"r²SCAN": 7.6, "PBEsol": 7.4, "LDA": 7.5}, "each element's rough share of the states at the Fermi level within the atoms' spheres, in r²SCAN, %": {"Cu": 97, "C": 3}, "the relaxed cells, in PBEsol": {"density, g/cm³": 9.12, "the perfect crystal's density, g/cm³": 9.32, "swelling over the perfect crystal with as many sites, % by volume (unsure by 0.5 points or more)": 2.7, "a guest's mean number of host atoms within 1.25 times its distance from the second nearest": {"Cu": 6.0}, "the largest principal strain of any cell against the perfect crystal, at equal volumes, % (unsure by up to 2 points)": 0.2, "rms move of the atoms from their sites, Å": 0.06, "shortest and typical distance from an atom of the first element to the nearest of the second, Å": {"C–C": [2.82, 4.31], "C–Cu": [1.88, 1.89], "Cu–Cu": [2.44, 2.49]}}, "the first cell": {"vectors, Å": [[3.587, -8.988, 9.006], [3.586, -7.189, -10.805], [12.59, 5.409, 0.002]], "atoms, Å": [["C", 12.57, 0.02, -3.59], ["C", 16.18, -3.58, -3.62], ["C", 7.18, -10.78, -5.4], ["C", 10.78, -3.58, -9.01], ["C", 5.4, -7.2, 7.22], ["C", 5.39, -8.99, 1.8], ["Cu", 16.15, -3.58, -8.99], ["Cu", 16.15, -5.4, -7.24], ["Cu", 16.14, -7.22, -5.42], ["Cu", 14.37, -10.75, -3.62], ["Cu", 16.16, -8.97, -3.6], ["Cu", 17.94, -7.22, -3.58], ["Cu", 14.37, -12.56, -1.9], ["Cu", 16.17, -10.75, -1.81], ["Cu", 17.95, -8.98, -1.78], ["Cu", 10.79, -5.49, -9.0], ["Cu", 12.68, -3.58, -9.01], ["Cu", 14.39, -1.76, -9.0], ["Cu", 9.01, -8.97, -7.23], ["Cu", 10.79, -7.2, -7.2], ["Cu", 12.59, -5.41, -7.19], ["Cu", 14.37, -3.58, -7.22], ["Cu", 9.1, -10.75, -5.42], ["Cu", 10.81, -8.96, -5.4], ["Cu", 12.58, -7.18, -5.4], ["Cu", 14.36, -5.41, -5.42], ["Cu", 16.16, -3.57, -5.52], ["Cu", 9.01, -12.48, -3.59], ["Cu", 10.81, -10.75, -3.59], ["Cu", 12.58, -8.97, -3.6], ["Cu", 14.35, -7.2, -3.6], ["Cu", 16.14, -5.49, -3.58], ["Cu", 8.98, -14.39, -1.68], ["Cu", 10.78, -12.56, -1.79], ["Cu", 12.56, -10.75, -1.81], ["Cu", 14.36, -8.96, -1.8], ["Cu", 16.16, -7.2, -1.78], ["Cu", 14.35, -10.67, 0.01], ["Cu", 16.16, -8.96, 0.02], ["Cu", 17.97, -7.2, 0.0], ["Cu", 5.38, -7.2, -8.99], ["Cu", 7.19, -5.41, -8.99], ["Cu", 8.87, -3.59, -9.0], ["Cu", 5.37, -8.97, -7.24], ["Cu", 7.19, -7.18, -7.22], ["Cu", 8.97, -5.41, -7.19], ["Cu", 10.77, -3.59, -7.1], ["Cu", 12.58, -1.77, -7.2], ["Cu", 14.39, 0.03, -7.21], ["Cu", 5.27, -10.81, -5.42], ["Cu", 7.2, -8.87, -5.41], ["Cu", 9.0, -7.17, -5.4], ["Cu", 10.78, -5.4, -5.39], ["Cu", 12.57, -3.6, -5.4], ["Cu", 14.37, -1.77, -5.43], ["Cu", 7.19, -10.78, -3.49], ["Cu", 9.01, -8.95, -3.58], ["Cu", 10.78, -7.18, -3.6], ["Cu", 12.56, -5.4, -3.6], ["Cu", 14.27, -3.61, -3.59], ["Cu", 7.17, -12.59, -1.76], ["Cu", 9.01, -10.76, -1.77], ["Cu", 10.78, -8.96, -1.8], ["Cu", 12.56, -7.18, -1.8], ["Cu", 14.34, -5.42, -1.77], ["Cu", 16.14, -3.58, -1.71], ["Cu", 7.18, -14.38, 0.02], ["Cu", 9.0, -12.57, 0.03], ["Cu", 10.77, -10.76, 0.01], ["Cu", 12.54, -8.95, 0.01], ["Cu", 14.35, -7.19, 0.01], ["Cu", 16.14, -5.41, 0.0], ["Cu", 12.54, -10.76, 1.83], ["Cu", 14.33, -8.95, 1.81], ["Cu", 16.15, -7.18, 1.79], ["Cu", 3.58, -7.17, -7.22], ["Cu", 5.4, -5.39, -7.21], ["Cu", 7.18, -3.6, -7.18], ["Cu", 5.4, -7.15, -5.42], ["Cu", 7.19, -5.39, -5.4], ["Cu", 8.97, -3.6, -5.38], ["Cu", 10.75, -1.79, -5.4], ["Cu", 12.56, 0.02, -5.5], ["Cu", 5.49, -8.95, -3.57], ["Cu", 7.21, -7.14, -3.59], ["Cu", 8.99, -5.38, -3.6], ["Cu", 10.77, -3.61, -3.61], ["Cu", 12.55, -1.88, -3.59], ["Cu", 14.47, 0.06, -3.59], ["Cu", 5.38, -10.82, -1.78], ["Cu", 7.23, -8.96, -1.78], ["Cu", 9.0, -7.17, -1.79], ["Cu", 10.77, -5.39, -1.8], ["Cu", 12.55, -3.61, -1.78], ["Cu", 14.37, -1.77, -1.76], ["Cu", 7.22, -10.8, -0.02], ["Cu", 9.01, -8.96, 0.0], ["Cu", 10.78, -7.17, 0.0], ["Cu", 12.56, -5.39, 0.01], ["Cu", 14.33, -3.59, 0.01], ["Cu", 7.2, -12.59, 1.8], ["Cu", 9.01, -10.79, 1.81], ["Cu", 10.77, -8.97, 1.81], ["Cu", 12.55, -7.17, 1.81], ["Cu", 14.33, -5.4, 1.8], ["Cu", 16.07, -3.59, 1.78], ["Cu", 12.54, -8.97, 3.6], ["Cu", 14.33, -7.15, 3.59], ["Cu", 16.15, -5.38, 3.6], ["Cu", 3.61, -5.37, -5.42], ["Cu", 5.41, -3.6, -5.41], ["Cu", 7.19, -1.8, -5.39], ["Cu", 3.61, -7.09, -3.6], ["Cu", 5.4, -5.36, -3.59], ["Cu", 7.19, -3.6, -3.6], ["Cu", 8.96, -1.81, -3.6], ["Cu", 10.66, 0.02, -3.6], ["Cu", 12.57, 1.92, -3.6], ["Cu", 5.42, -7.14, -1.78], ["Cu", 7.2, -5.37, -1.79], ["Cu", 8.99, -3.59, -1.8], ["Cu", 10.75, -1.8, -1.78], ["Cu", 12.57, 0.03, -1.68], ["Cu", 5.4, -8.98, -0.1], ["Cu", 7.22, -7.15, 0.0], ["Cu", 9.0, -5.37, 0.0], ["Cu", 10.78, -3.59, 0.0], ["Cu", 12.56, -1.8, 0.01], ["Cu", 14.38, 0.02, 0.02], ["Cu", 5.39, -10.89, 1.79], ["Cu", 7.31, -8.98, 1.8], ["Cu", 9.01, -7.16, 1.8], ["Cu", 10.78, -5.37, 1.8], ["Cu", 12.57, -3.59, 1.8], ["Cu", 14.35, -1.78, 1.79], ["Cu", 7.22, -10.81, 3.62], ["Cu", 9.01, -8.99, 3.62], ["Cu", 10.78, -7.17, 3.61], ["Cu", 12.55, -5.38, 3.61], ["Cu", 14.34, -3.59, 3.59], ["Cu", 12.54, -7.16, 5.41], ["Cu", 14.34, -5.36, 5.4], ["Cu", 16.14, -3.61, 5.4], ["Cu", 5.4, -12.58, 3.59], ["Cu", 3.63, -3.59, -3.6], ["Cu", 5.42, -1.8, -3.6], ["Cu", 7.2, 0.0, -3.6], ["Cu", 3.61, -5.36, -1.77], ["Cu", 5.41, -3.59, -1.79], ["Cu", 7.2, -1.81, -1.8], ["Cu", 8.96, 0.01, -1.79], ["Cu", 10.75, 1.83, -1.78], ["Cu", 12.56, 3.61, -1.78], ["Cu", 3.57, -7.16, 0.0], ["Cu", 5.41, -5.36, 0.0], ["Cu", 7.21, -3.58, 0.0], ["Cu", 8.99, -1.8, 0.0], ["Cu", 10.76, 0.01, 0.01], ["Cu", 12.57, 1.82, 0.02], ["Cu", 5.4, -7.08, 1.8], ["Cu", 7.22, -5.36, 1.8], ["Cu", 9.0, -3.58, 1.8], ["Cu", 10.78, -1.8, 1.8], ["Cu", 12.57, 0.0, 1.78], ["Cu", 5.41, -9.02, 3.7], ["Cu", 7.23, -7.17, 3.6], ["Cu", 9.01, -5.37, 3.6], ["Cu", 10.78, -3.58, 3.6], ["Cu", 12.56, -1.79, 3.59], ["Cu", 14.35, -0.01, 3.57], ["Cu", 5.4, -10.81, 5.41], ["Cu", 7.23, -9.01, 5.41], ["Cu", 9.02, -7.19, 5.39], ["Cu", 10.77, -5.37, 5.41], ["Cu", 12.56, -3.58, 5.4], ["Cu", 14.35, -1.82, 5.39], ["Cu", 10.77, -7.19, 7.19], ["Cu", 12.57, -5.38, 7.19], ["Cu", 14.34, -3.59, 7.21], ["Cu", 1.81, -3.56, -1.76], ["Cu", 3.62, -1.82, -1.79], ["Cu", 5.43, -0.02, -1.8], ["Cu", 3.6, -3.59, 0.02], ["Cu", 5.41, -1.8, 0.0], ["Cu", 7.2, -0.02, -0.01], ["Cu", 8.99, 1.79, -0.02], ["Cu", 10.79, 3.61, 0.0], ["Cu", 3.58, -5.38, 1.79], ["Cu", 5.42, -3.59, 1.78], ["Cu", 7.2, -1.79, 1.8], ["Cu", 9.0, -0.02, 1.8], ["Cu", 10.78, 1.79, 1.79], ["Cu", 3.56, -7.21, 3.58], ["Cu", 5.41, -5.37, 3.58], ["Cu", 7.22, -3.57, 3.59], ["Cu", 9.0, -1.79, 3.6], ["Cu", 10.78, 0.0, 3.59], ["Cu", 5.4, -7.19, 5.31], ["Cu", 7.24, -5.37, 5.38], ["Cu", 8.99, -3.57, 5.4], ["Cu", 10.77, -1.79, 5.39], ["Cu", 5.4, -9.11, 7.21], ["Cu", 7.31, -7.19, 7.2], ["Cu", 9.0, -5.37, 7.19], ["Cu", 1.79, -1.81, 0.02], ["Cu", 3.62, -0.02, 0.01], ["Cu", 5.41, 1.78, 0.0], ["Cu", 1.77, -3.6, 1.78], ["Cu", 3.6, -1.79, 1.78], ["Cu", 5.39, -0.02, 1.8], ["Cu", 3.59, -3.58, 3.49], ["Cu", 3.56, -5.5, 5.38], ["Cu", 3.49, -7.23, 7.22], ["Cu", 16.16, -1.8, -10.78]]}, "run_times": ["relaxations with the learned potential PET-MAD, and not DFT, 5 runs (59 to 214 atoms): 27 to 53 s each on 4 vCPUs (AMD EPYC).", "PBEsol relaxation, in VASP, 4 runs (208 to 214 atoms): 1,709 to 5,418 s each on 32 vCPUs (AMD EPYC, Intel Xeon).", "r²SCAN single point with optical matrix elements, in VASP, 6 runs (208 to 214 atoms): 2,361 to 5,383 s each on 32 vCPUs (AMD EPYC).", "PBEsol single point with optical matrix elements, in VASP, 6 runs (208 to 214 atoms): 2,373 to 3,519 s each on 32 vCPUs (AMD EPYC).", "LDA single point with optical matrix elements, in VASP, 6 runs (208 to 214 atoms): 1,741 to 4,362 s each on 32 vCPUs (AMD EPYC, Intel Xeon)."]}